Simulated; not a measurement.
{"formula": "V5CoRu6", "space_group": "Cmmm", "property": "electric field gradients and quadrupole couplings", "method": {"name": "r²SCAN", "program": "dft", "known_error": "In our tests on 74 crystals, none a known magnet or with a U, 83 quadrupole couplings lay typically 10% from the measured ones, but small ones can be far off, and in four salts with nearly degenerate d orbitals Fe's Mössbauer splittings were mostly 1.6 to 3 times too large."}, "notes": ["The gradients are for atoms at rest. Vzz is the tensor's principal value of largest size. A coupling is the size of eQVzz/h, for the isotope's tabulated quadrupole moment Q (Stone, IAEA, INDC(NDS)-0833, 2021). A site's number counts its element's sites in the structure's order.", "The gradients are those of the magnetic state, whose order, uneven filling of the orbitals or slight distortion can give a site a gradient or an asymmetry that the structure's symmetry forbids. Where it makes a site's atoms differ, the largest is given. An NQR line leaves out the hyperfine field of that order, which would split it.", "The remaining notes are on the crystal's structure and ground state.", "r²SCAN puts the magnetic metals Cr, Fe and Co too low in energy beside many of their compounds, so one that has been made can seem unstable, most of all where that element is among its competing phases.", "r²SCAN can give a metal moments that are too large, or that the real one lacks, and can choose the wrong order."], "caution": "Some of these results are doubtful; see the notes after them.", "structure": {"cell": {"a": 4.227, "b": 12.644, "c": 5.96}, "sites": [["V", "2a", 0, 0, 0], ["V", "4i", 0, 0.3332, 0], ["V", "4j", 0, 0.3402, 0.5], ["Co", "2d", 0, 0, 0.5], ["Ru", "4l", 0, 0.5, 0.2469], ["Ru", "8n", 0, 0.1702, 0.2515]], "relaxed_in": "r²SCAN", "starting_structure": "a calculated one from the Alexandria database"}, "values": {"sites": {"V1": {"Vzz_1e21_V_per_m2": -2.07, "asymmetry": 0.59, "Vzz_axis": "along a", "isotope": "51V", "quadrupole_coupling_size_MHz": 2.6, "highest_NQR_line_MHz": 0.536}, "V2": {"Vzz_1e21_V_per_m2": 0.67, "asymmetry": 0.53, "Vzz_axis": "along a", "isotope": "51V", "quadrupole_coupling_size_MHz": 0.847, "highest_NQR_line_MHz": 0.176}, "V3": {"Vzz_1e21_V_per_m2": -0.95, "asymmetry": 0.49, "Vzz_axis": "along c", "isotope": "51V", "quadrupole_coupling_size_MHz": 1.2, "highest_NQR_line_MHz": 0.25}, "Co": {"Vzz_1e21_V_per_m2": 0.83, "asymmetry": 0.57, "isotope": "59Co", "quadrupole_coupling_size_MHz": 8.46, "highest_NQR_line_MHz": 1.75}, "Ru1": {"Vzz_1e21_V_per_m2": 3.06, "asymmetry": 0.26, "isotope": "101Ru", "quadrupole_coupling_size_MHz": 34.1, "highest_NQR_line_MHz": 10.1}, "Ru2": {"Vzz_1e21_V_per_m2": -1.16, "asymmetry": 0.36, "isotope": "101Ru", "quadrupole_coupling_size_MHz": 12.9, "highest_NQR_line_MHz": 3.78}}}, "ground_state": {"method": "r²SCAN", "program": "dft", "energy_above_hull_meV_per_atom": 29, "magnetic_order": "ferrimagnetic"}, "notes_on_the_results": {"notes": ["By Löwdin's projections, V1's d orbitals hold 3.81 electrons, and dxy + dx²−y² − (dxz + dyz)/2 − dz² is −0.10, with z along the axis of Vzz; V2's d orbitals hold 3.80 electrons, and dxy + dx²−y² − (dxz + dyz)/2 − dz² is +0.03, with z along the axis of Vzz; V3's d orbitals hold 3.81 electrons, and dxy + dx²−y² − (dxz + dyz)/2 − dz² is −0.06, with z along the axis of Vzz. These counts move charge from anions to cations, so they compare only between sites with like neighbours, and to about 0.03 electron. A positive imbalance makes Vzz more positive, but uneven p orbitals, which aren't counted, often outweigh it.", "At Co, Ru1 and Ru2, a coarser mesh of k-points may change the gradient by up to a quarter, or by 0.04 × 10²¹ V/m² where it is small."]}, "run_times": {"this_property": ["r²SCAN single point with electric field gradients, 2 runs (12 atoms, spin-polarised): 67 s (540 k-points) and 2.1 min (1,200 k-points) on 16 vCPUs (Intel Xeon).", "r²SCAN single point (12 atoms, 540 k-points, spin-polarised): 78 s on 16 vCPUs (Intel Xeon).", "Together these used 73 vCPU-minutes."]}}